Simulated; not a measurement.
{"formula": "LuMnInSe3", "space_group": "Cmcm", "property": "Bader charges", "method": {"name": "r²SCAN+rVV10, with Bader's analysis of the density", "program": "our DFT code", "known_error": "In our tests on over 100 crystals, our DFT code's and VASP's mean charges of an element differed by 0.01 e in the median, and by about 0.3 e at most, in perchlorates, where our DFT code's match a calculation with all the electrons."}, "notes": ["A Bader charge is not an oxidation state: in a salt it's usually smaller, and in an alloy it also counts how the atoms share the space.", "Our own script averages the atoms' charges, and gives any maximum of the density on a bond between two like atoms of a non-metal or metalloid to those atoms.", "The remaining notes are on the crystal's structure and ground state.", "Without a U, the gap in r²SCAN+rVV10 of a compound with moments on an open d shell can be several times too narrow.", "r²SCAN+rVV10 can choose the wrong magnetic order, or give one to a crystal that really has none."], "values": {"mean_charges_e": {"Lu": 1.89, "Mn": 1.01, "In": 0.67, "Se": -1.19}, "mean_basin_volumes_Å3": {"Lu": 14.4, "Mn": 13.5, "In": 28.1, "Se": 32.4}}, "structure": {"cell": {"a": 4.031, "b": 14.093, "c": 10.789}, "sites": [["Lu", "4a", 0, 0, 0], ["Mn", "4c", 0, 0.4501, 0.25], ["In", "4c", 0, 0.7429, 0.25], ["Se", "4c", 0, 0.0606, 0.25], ["Se", "8f", 0, 0.3664, 0.049]], "relaxed_in": "r²SCAN+rVV10", "starting_structure": "a calculated one from the Open Quantum Materials Database"}, "ground_state": {"method": "r²SCAN+rVV10", "program": "our DFT code", "energy_above_hull_meV_per_atom": 64, "magnetic_order": "antiferromagnetic"}, "run_times": {"this_property": ["Our DFT code, r²SCAN+rVV10 single point with Bader charges (24 atoms, 72 k-points, spin-polarised): 1.7 min on 16 vCPUs (Intel Xeon)."]}}